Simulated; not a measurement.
{"formula": "La4As2N2Se", "space_group": "C2/m", "property": "electric field gradients and quadrupole couplings", "method": {"name": "r²SCAN+rVV10", "program": "dft", "known_error": "In our tests on 74 crystals, 83 quadrupole couplings of various elements lay typically 10% from the measured ones, and within 25% four times in five, though small ones can be far off."}, "notes": ["The gradients are for atoms at rest. Vzz is the tensor's principal value of largest size. A coupling is the size of eQVzz/h, for the isotope's tabulated quadrupole moment Q (Stone, IAEA, INDC(NDS)-0833, 2021). A site's number counts its element's sites in the structure's order."], "caution": "Some of these results are doubtful; see the notes after them.", "structure": {"cell": {"a": 15.895, "b": 4.251, "c": 8.53, "beta": 121.29}, "sites": [["La", "4i", 0.2336, 0, 0.3155], ["La", "4i", 0.4841, 0, 0.7264], ["As", "4i", 0.0904, 0, 0.6033], ["N", "4i", 0.323, 0, 0.6353], ["Se", "2a", 0, 0, 0]], "relaxed_in": "r²SCAN+rVV10", "starting_structure": "a calculated one from the Alexandria database"}, "values": {"sites": {"La1": {"Vzz_1e21_V_per_m2": 15.0, "asymmetry": 0.96, "isotope": "139La", "quadrupole_coupling_size_MHz": 74.7, "highest_NQR_line_MHz": 14.4}, "La2": {"Vzz_1e21_V_per_m2": -11.1, "asymmetry": 0.58, "isotope": "139La", "quadrupole_coupling_size_MHz": 55.4, "highest_NQR_line_MHz": 11.4}, "As": {"Vzz_1e21_V_per_m2": 28.1, "asymmetry": 0.13, "Vzz_axis": "towards a neighbouring As", "isotope": "75As", "quadrupole_coupling_size_MHz": 211, "highest_NQR_line_MHz": 106}, "N": {"Vzz_1e21_V_per_m2": 0.74, "asymmetry": 0.66, "isotope": "14N", "quadrupole_coupling_size_MHz": 0.365, "highest_NQR_line_MHz": 0.333}, "Se": {"Vzz_1e21_V_per_m2": 1.72, "asymmetry": 0.86}}}, "ground_state": {"method": "r²SCAN+rVV10", "program": "dft", "energy_above_hull_meV_per_atom": 96, "magnetic_order": "none"}, "notes_on_the_results": {"notes": ["By Löwdin's projections, As's p orbital along the axis of Vzz holds 0.97 electrons, and the two across it 1.42 each on average. These counts move charge from anions to cations, so they compare only between sites with like neighbours, and to about 0.03 electron. In our tests such counts followed large changes of a gradient, but not always those of about 10%.", "At La1, La2, N and Se, a coarser mesh of k-points may change the gradient by up to a quarter, or by 0.04 × 10²¹ V/m² where it is small.", "Where the asymmetry is near 1, Vzz's sign and axis say little.", "The remaining notes are on the crystal's structure and ground state.", "The ground state's bands, in r²SCAN+rVV10, touch or overlap only slightly, and that functional can close a real gap."]}, "run_times": {"this_property": ["r²SCAN+rVV10 single point with electric field gradients, 2 runs (9 atoms): 23 s (864 k-points) and 38 s (1,600 k-points) on 16 vCPUs (AMD EPYC).", "r²SCAN+rVV10 single point (9 atoms, 360 k-points): 14 s on 16 vCPUs (AMD EPYC).", "Together these used 20 vCPU-minutes."]}}